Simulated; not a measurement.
{"fragment": "CH3CH2CH3", "formula": "C3H8", "face": "NiAl(110)", "about": "Part of a network of reactions for the thermal atomic layer deposition of NiAl on itself. The slab was cut from the crystal at rev-vdW-DF2's lattice (a = 2.881 Å), and is 6.2 Å thick, with its lowest 50% of atoms held and Al and Ni outermost. In rev-vdW-DF2 it had the lowest surface energy of 8 endings of 5 low-index faces that aren't polar, each in its smallest cell, at chemical potentials midway between those of the film's equilibria with its two neighbouring solids. In rev-vdW-DF2's tests of this slab with Cl, CO and an adatom, a finer k-mesh than the energies' moved an energy of adsorption by up to 0.02 eV (1.2%), a wider cell (where the site was the same) by 0.01 eV (1.1%), and more held layers by 0.04 eV (2.9%), where the percentages are of those energies' mean size.", "method": "Plane-wave PAW DFT. rev-vdW-DF2 made the structures and vibrations, from starts that learned potentials proposed, and r²SCAN+rVV10, optB88-vdW and RPBE are single points on those structures. optB88-vdW is close kin to rev-vdW-DF2, so their agreement shows little, and RPBE has no dispersion, so it binds large fragments too weakly. A star marks what is adsorbed. Each fragment is alone in its cell on a clean face, where a film that grows is crowded and rough. Energies are electronic, with no zero-point energy unless they say so. The slab is Al32Ni32, with its lowest 32 atoms held, in a cell of 0.94 nm² by 25 Å, with a dipole correction. Its k-mesh is 2×2 shifted for structures and 3×3 for energies, which are extrapolated from a Gaussian smearing of 0.2 eV. Each energy had a search for lower electronic states. rev-vdW-DF2's also tested for a magnet, and the other methods have spin only where it found one. Free molecules and solids were relaxed in rev-vdW-DF2 too, in cells and meshes of their own, and each method has one cutoff for them and the slab. Atoms count as bonded within 1.22 times the sum of their covalent radii plus 0.1 Å, and hollows of different stacking aren't told apart. Wavenumbers are with the slab held still, so by the reduced mass the stretch of a bond to one of its atoms is too low, by up to about half where that atom is much the lighter.", "search": "The learned potential PET-MAD relaxed 48 starts, which were made by docking it at random sites. It then tried 32 changes to the lowest. Another learned potential relaxed 96 more starts. DFT relaxed 5 of the proposed structures.", "known_errors": ["Against 9 binding energies of H, O and small molecules on Ru, Rh and Ir, derived from measurements, the mean absolute error was 0.33 eV (29% of the mean size) in rev-vdW-DF2, 0.49 (43%) in r²SCAN+rVV10, 0.33 (29%) in optB88-vdW and 0.29 (25%) in RPBE. In rev-vdW-DF2, all of them were too strong. RPBE's error is mostly that of NH₃ and two alkanes, which it binds too weakly or not at all. In rev-vdW-DF2, 7 differences between them of over 0.2 eV (0.61 on average) were 25% off, and 100% had the right sign. So rev-vdW-DF2 missed our pass mark (0.2 eV and 25%, with differences under 50% off and 85% right in sign). Trends between faces are barely tested. No measured case had a halogen, a precursor or a large ligand, or was on Mo or a compound.", "A random 75 early fragments were searched again, about three times as hard and from another seed. In rev-vdW-DF2 that found a state over 0.1 eV lower (3% of a mean formation energy) in 6 of them, by at most 0.8 eV. The larger ones among them had had about 50 to 65 starts on PET-MAD, where later ones have 112."], "adsorption_energy_eV": {"reaction": "CH3CH2CH3(g) → CH3CH2CH3*", "rev-vdW-DF2": -0.28, "r²SCAN+rVV10": -0.3, "optB88-vdW": -0.35, "RPBE": 0.16, "range": "0.51 eV, 187% of their mean size (0.07 eV without RPBE)", "signs": "differ, but only by RPBE's"}, "formation_energy_eV": {"reaction": "3 CH4(g) → CH3CH2CH3* + 2 H2(g)", "rev-vdW-DF2": 1.05, "r²SCAN+rVV10": 1.21, "optB88-vdW": 0.99, "RPBE": 1.76, "range": "0.77 eV, 61% of their mean size (0.22 eV without RPBE)", "signs": "agree"}, "desorption": {"about": "Whole, by detailed balance with an ideal gas, assuming that every collision sticks with no barrier, on 15 sites a nm². It may react sooner. The adsorbate's atoms vibrate harmonically on a rigid slab, with imaginary modes and those under 50 cm⁻¹ raised to that, which understates the entropy of what is loosely bound.", "°C": [200, 300, 400], "rev-vdW-DF2_zero_point_change_on_adsorbing_eV": 0.0, "free_energy_of_adsorption_at_10_Pa_eV": {"rev-vdW-DF2": [0.78, 0.99, 1.2], "r²SCAN+rVV10": [0.76, 0.97, 1.18], "optB88-vdW": [0.71, 0.92, 1.13]}, "log10_rate_constant_per_s": {"rev-vdW-DF2": [12.4, 12.8, 13.0], "r²SCAN+rVV10": [12.2, 12.6, 12.8], "optB88-vdW": [11.6, 12.1, 12.4], "range": [0.8, 0.7, 0.6]}, "unbound_at_this_structure_or_too_weakly_bound_for_a_rate_in": ["RPBE"]}, "in_rev-vdW-DF2": {"bonded": "no bond to the slab", "bonds_to_the_slab_Å": "none, and the nearest contact is 2.59 Å", "own_bonds_Å": {"C1–C5": 1.52, "C5–C8": 1.52}, "bader_charge_e": -0.06, "bader_charges_e": {"C1": 0.02, "C5": 0.06, "C8": 0.02}, "work_function_eV": {"clean": 4.89, "with_it": 4.74}, "largest_move_of_a_slab_atom_Å": 0.01, "wavenumbers_cm-1": "19i 23 38 55 74 104 229 277 362 718 860 878 901 1043 1140 1163 1267 1318 1348 1366 1421 1429 1440 1448 1453 2833 2909 2912 2937 2973 2980 2991 2995", "structure_Å": "C1 0.00 0.00 3.68; H2 0.22 0.31 4.72; H3 0.62 0.63 3.02; H4 -1.06 0.23 3.47; C5 0.31 -1.48 3.46; H6 0.04 -1.76 2.42; H7 -0.34 -2.10 4.11; C8 1.77 -1.82 3.71; H9 2.43 -1.22 3.05; H10 1.99 -2.88 3.51; H11 2.07 -1.60 4.75"}, "run_times": ["a search for a fragment's poses with the learned potential PET-MAD (75 atoms): 157 s on 16 vCPUs (AMD EPYC).", "relaxations with a learned potential, and not DFT (75 atoms): 11 s on one shared H100.", "rev-vdW-DF2 relaxation of a slab, 6 runs (64 to 75 atoms): 23 to 160 s each on 16 vCPUs (AMD EPYC).", "rev-vdW-DF2 single point on a slab, with a search for lower electronic states, 3 runs (64 to 75 atoms): 12 to 166 s each on 16 vCPUs (AMD EPYC).", "r²SCAN+rVV10 single point on a slab, with a search for lower electronic states, 2 runs (64 to 75 atoms): 68 to 125 s each on 16 vCPUs (AMD EPYC).", "optB88-vdW single point on a slab, with a search for lower electronic states, 2 runs (64 to 75 atoms): 25 to 48 s each on 16 vCPUs (AMD EPYC).", "RPBE single point on a slab, with a search for lower electronic states, 2 runs (64 to 75 atoms): 17 to 33 s each on 16 vCPUs (AMD EPYC).", "rev-vdW-DF2 force constants of an adsorbate by finite differences in the DFT code, 2 runs (75 atoms): 267 to 298 s each on 16 vCPUs (AMD EPYC)."]}